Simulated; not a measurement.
{"formula": "Dy2Re3Si5", "space_group": "P4/mnc", "property": "plasma frequency and Fermi velocity", "method": {"name": "r²SCAN", "program": "Our DFT code and BoltzTraP2 26.3.1", "known_error": "In our tests on 28 metals, its plasma frequencies missed the measured ones by 13% in the median and were mostly too high, most of all in the magnets Fe and FeSn, at 1.7 and 2.6 times the measured."}, "notes": ["BoltzTraP2 interpolated the bands from 100 irreducible k-points. The sums over the Fermi surface are at 300 K, without spin–orbit coupling. The plasma frequency is Drude's, unscreened. All electrons are taken to have one mean free path λ, which isn't calculated. Correlations that make electrons heavier are left out.", "The remaining notes are on the crystal's structure and ground state.", "Dy is calculated as trivalent, with its 4f electrons held in the core, so their moment and levels are left out. Its PAW file is pslibrary's, regenerated with an added f projector that was set by agreement with VASP.", "The ground state's values with spin–orbit coupling are our DFT code's without it, plus the changes that VASP finds in r²SCAN, since our DFT code can't add it with our PAW files that hold 4f electrons in the core."], "structure": {"cell": {"a": 10.942, "c": 5.502}, "sites": [["Dy", "8h", 0.0781, 0.2376, 0], ["Re", "4d", 0, 0.5, 0.25], ["Re", "8h", 0.3527, 0.6243, 0], ["Si", "4e", 0, 0, 0.2465], ["Si", "8g", 0.1721, 0.6721, 0.25], ["Si", "8h", 0.1859, 0.4736, 0]], "relaxed_in": "r²SCAN", "starting_structure": "a calculated one from the Materials Project"}, "values": {"plasma_frequency_eV": 1.99, "rms_fermi_velocity_1e5_m_per_s": 2.64, "resistivity_times_mean_free_path_1e-16_ohm_m2": 35.7, "lowest_plasma_frequency_eV": 1.23, "highest_plasma_frequency_eV": 2.98, "resistivity_times_mean_free_path_along_best_axis_1e-16_ohm_m2": 17.3, "resistivity_times_mean_free_path_along_worst_axis_1e-16_ohm_m2": 77.0}, "ground_state": {"method": "r²SCAN", "program": "our DFT code", "energy_above_hull_meV_per_atom": 0, "magnetic_order_without_4f_moments": "none"}, "notes_on_the_results": {"notes": ["The plasma frequency is 1.23 eV in the ab plane and 2.98 along c, with a root mean square of 1.99. On their own k-mesh, these sums have 0.36 states per eV and atom at the Fermi level.", "The resistivity times λ is 77.0 × 10⁻¹⁶ Ω m² in the ab plane and 17.3 along c, with a harmonic mean of 35.7."]}, "run_times": {"this_property": ["Our DFT code, r²SCAN single point with band energies, 5 runs (40 atoms, 72 k-points): from 26 s (bands at 21 k-points) to 1.8 min (bands at 320 k-points) on 16 vCPUs (AMD EPYC), summing to 5.4 min.", "BoltzTraP2, band interpolation and Boltzmann transport, 3 runs (40 atoms, 12 bands): from 2 s (21 irreducible k-points) to 3 s (100 irreducible k-points) on 4 vCPUs (AMD EPYC), summing to 8 s.", "Together these used 87 vCPU-minutes."]}}